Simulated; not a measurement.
{"formula": "BaMoO4", "space_group": "I4_1/a", "property": "relaxed structure and ground state", "method": {"name": "vdW-DF3-opt2", "program": "VASP 6.6.1", "in_general": "The crystal is relaxed with density functional theory in VASP, a plane-wave PAW code, using vdW-DF3-opt2, a nonlocal van der Waals functional, with spin. DFT starts from a learned potential's guess (PET-MAD or PET-OMat) where that lies near the starting structure, and from the starting structure too where the guess goes far. A few collinear magnetic orders are tried wherever a moment survives, and the relaxation keeps the starting symmetry unless such an order lowers it. All this is at 0 K, for perfectly ordered crystals, without zero-point energy, spin–orbit coupling or a Hubbard U. VASP gives the energies, forces and stresses, and our own optimiser moves the atoms and the cell, with the stress corrected for the finite cutoff."}, "structure": {"origin_choice": 2, "cell": {"a": 5.593, "c": 12.717}, "sites": [["Ba", "4a", 0, 0.25, 0.125], ["Mo", "4b", 0, 0.25, 0.625], ["O", "16f", 0.1233, 0.0161, 0.7031]], "relaxed_in": "vdW-DF3-opt2", "starting_structure": "a measured one from the Crystallography Open Database", "before_relaxation": {"space_group": "I4_1/a", "origin_choice": 2, "cell": {"a": 5.585, "c": 12.829}, "sites": [["Ba", "4a", 0, 0.25, 0.125], ["Mo", "4b", 0, 0.25, 0.625], ["O", "16f", 0.1146, 0.0217, 0.7]]}}, "values": {"volume_Å3_per_atom": 16.58, "density_g_per_cm3": 4.96, "formation_energy_eV_per_atom": -2.737, "band_gap_eV": 3.98, "least_direct_gap_eV": 3.98, "magnetic_order": "none"}, "measured": ["Measured at 298 K: a = 5.585 Å and c = 12.829 Å (Nogueira et al., Journal of Applied Crystallography, 2013; COD 2300459). The relaxed volume is 0.6% smaller. In the measured cell, the relaxed fractional coordinates put every atom within 0.07 Å of its measured place."], "notes_on_the_results": {"notes": ["Relaxed BaMoO₄: space group I4_1/a, 12 atoms in the primitive cell, 16.58 Å³ per atom, 4.96 g/cm³", "Neighbours: Ba has 8 O (4 at 2.73 and 4 at 2.76 Å) [BaO₈ triangular dodecahedron]. Mo has 4 O at 1.78 Å [MoO₄ tetrahedron]. O has 1 Mo at 1.78 Å and 2 Ba at 2.73 and 2.76 Å. The shortest Ba–Mo distance is 3.96 Å.", "Formation energy: −2.737 eV per atom, from bcc Ba (space group Im-3m), bcc Mo (space group Im-3m) and O₂ molecules.", "Magnetism: no moments survive from a start with parallel spins.", "Band gap (vdW-DF3-opt2): 3.98 eV, direct, at Γ."]}, "run_times": {"this_calculation": ["VASP, vdW-DF3-opt2 single point, 2 runs (12 atoms): 66 s (32 k-points, spin-polarised, light settings) and 83 s (128 k-points) on 16 vCPUs (AMD EPYC).", "The learned potential PET-OMat, finite-difference Hessian to precondition DFT's relaxation (12 atoms): 8 s on 4 vCPUs (AMD EPYC).", "VASP, vdW-DF3-opt2 relaxation (12 atoms, 32 k-points, 3 steps): 1.8 min on 16 vCPUs (AMD EPYC).", "VASP, vdW-DF3-opt2 single point with band energies (12 atoms, 4×4×4 k-mesh, bands at 47 k-points): 3.0 min on 16 vCPUs (Intel Xeon).", "Together these used 2.0 vCPU-hours."]}}